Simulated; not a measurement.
{"formula": "Sc3HfC2S2", "space_group": "P3m1", "property": "relaxed structure and formation energy", "method": {"name": "r²SCAN", "program": "dft", "known_error": "On compounds other than oxides and halides in our tests, it missed measured formation enthalpies by 0.06 eV per atom and volumes by 1.6% on average. Its competing phases and elements may have used any of our builds. Put on one zero, their energies agreed within 0.13 meV per atom in nine of ten, but about one magnetic run in fifty ended in another state."}, "notes": ["A learned potential took the relaxation's first steps, and DFT finished it. No distortion of lower symmetry was looked for, except any that an order of spins or orbitals brings, so the crystal may be unstable against one.", "The values with spin–orbit coupling rest on a further run, with no atom moved. All the others leave it out.", "The hull is built from a list of measured and predicted phases of these elements, in the same method. Most of those were relaxed by a learned potential and then loosely by DFT, which in a few left the potential's cell as it was.", "In our tests the cohesive energies of 22 transition metals missed by 0.4 eV per atom on average, and a compound carries its elements' errors in proportion.", "The states at the Fermi level are averaged over about 0.1 eV.", "A label such as Sc1 counts that element's sites, in the structure's order.", "Our list of phases has no other structure of this formula, so none was compared."], "structure": {"cell": {"a": 3.427, "c": 11.951}, "sites": [["Sc", "1a", 0, 0, 0], ["Sc", "1a", 0, 0, 0.2921], ["Sc", "1b", "1/3", "2/3", 0.4944], ["Hf", "1b", "1/3", "2/3", 0.7946], ["C", "1c", "2/3", "1/3", 0.3959], ["C", "1c", "2/3", "1/3", 0.8905], ["S", "1a", 0, 0, 0.6485], ["S", "1b", "1/3", "2/3", 0.144]], "relaxed_in": "r²SCAN", "before_relaxation": {"source": "a calculated one from the Open Quantum Materials Database", "space_group": "P3m1", "cell": {"a": 3.427, "c": 11.964}, "sites": [["Sc", "1a", 0, 0, 0], ["Sc", "1a", 0, 0, 0.2921], ["Sc", "1b", "1/3", "2/3", 0.4946], ["Hf", "1b", "1/3", "2/3", 0.7942], ["C", "1c", "2/3", "1/3", 0.3967], ["C", "1c", "2/3", "1/3", 0.8912], ["S", "1a", 0, 0, 0.6478], ["S", "1b", "1/3", "2/3", 0.1448]]}}, "values": {"formation_energy_eV_per_atom": -1.543, "energy_above_hull_meV_per_atom": 61, "cohesive_energy_eV_per_atom": 6.49, "band_gap_eV": 0.0, "states_at_fermi_level_per_eV_per_atom": 0.26, "unenhanced_sommerfeld_coefficient_mJ_per_K2_per_mol_of_atoms": 0.62, "density_g_per_cm3": 5.48, "volume_Å3_per_atom": 15.2, "magnetic_order": "none", "formation_energy_with_spin_orbit_eV_per_atom": -1.542, "band_gap_with_spin_orbit_eV": 0.0, "states_at_fermi_level_with_spin_orbit_per_eV_per_atom": 0.27, "dimensions_of_bonding": 3, "is_polar": true, "nearest_neighbours_Å": {"Hf–C": 2.29, "Sc–C": 2.3, "Sc–S": 2.62, "Hf–S": 2.64}, "neighbours": {"Sc1": "3 C at 2.37 Å, 3 S at 2.62 Å, 3 Hf at 3.15 Å and 7 Sc (6 at 3.43 and 1 at 3.49 Å) [ScC₃S₃ octahedron, angles 82 to 93°]", "Sc2": "3 C at 2.34 Å, 3 S at 2.65 Å and 10 Sc (3 at 3.12, 6 at 3.43 and 1 at 3.49 Å) [ScC₃S₃ octahedron, angles 80 to 94°]", "Sc3": "3 C at 2.30 Å, 3 S at 2.70 Å, 9 Sc (3 at 3.12 and 6 at 3.43 Å) and 1 Hf at 3.59 Å [ScC₃S₃ octahedron, angles 79 to 96°]", "Hf": "3 C at 2.29 Å, 3 S at 2.64 Å, 4 Sc (3 at 3.15 and 1 at 3.59 Å) and 6 Hf at 3.43 Å [HfC₃S₃ octahedron, angles 81 to 97°]", "C1": "6 Sc (3 at 2.30 and 3 at 2.34 Å)", "C2": "3 Hf at 2.29 Å and 3 Sc at 2.37 Å", "S1": "3 Hf at 2.64 Å and 3 Sc at 2.70 Å", "S2": "6 Sc (3 at 2.62 and 3 at 2.65 Å)"}, "lowest_mixture_of_other_formulas": [{"formula": "Sc3CS2", "space_group": "C2/m", "share_of_atoms": 0.75, "formation_energy_eV_per_atom": -1.777, "structure_is_by_analogy": true}, {"formula": "HfC", "space_group": "Fm-3m", "share_of_atoms": 0.25, "formation_energy_eV_per_atom": -1.086, "structure_is_from": "the Materials Project"}], "energy_above_that_mixture_meV_per_atom": 61}, "notes_on_the_results": {"notes": ["Through its 3 C and 3 S, Sc1 shares a face with 1 Sc, edges with 6 Sc and 3 Hf, and corners with 6 Sc (Sc–S–Sc 136°) and 3 Hf. Through its 3 C and 3 S, Sc2 shares a face with 1 Sc, edges with 9 Sc, and corners with 9 Sc (Sc–C/S–Sc 136 to 179°). Through its 3 C and 3 S, Sc3 shares a face with 1 Hf, edges with 9 Sc, and corners with 3 Sc (Sc–C–Sc 179°) and 6 Hf. Through its 3 C and 3 S, Hf shares a face with 1 Sc, edges with 3 Sc and 6 Hf, and corners with 9 Sc.", "The formation energy is relative to hcp Sc (ferromagnetic in r²SCAN, unlike the real metal; the moments lower that metal by about 40 meV per Sc atom), hcp Hf, graphite and orthorhombic S₈.", "No lower state came from starting with parallel or opposed spins."]}, "run_times": {"relaxation_and_ground_state": ["The learned potential PET-MAD, first guess at the structure, which DFT may not use (8 atoms): 14 s on 4 vCPUs (AMD EPYC).", "r²SCAN single point, 7 runs (8 atoms): from 14 s (300 k-points, spin-polarised, light settings) to 40 s (972 k-points) on 4 vCPUs, summing to 2.2 min.", "r²SCAN single point, 3 runs (16 atoms, spin-polarised, light settings): from 9 s (150 k-points) to 19 s (200 k-points) on 16 vCPUs, summing to 39 s.", "r²SCAN relaxation (8 atoms, 363 k-points, 6 steps): 26 s on 16 vCPUs (Intel Xeon).", "r²SCAN single point with band energies (8 atoms, 450 k-points, bands at 246 k-points): 6 s on 16 vCPUs (AMD EPYC).", "r²SCAN single point with density of states (8 atoms, 225 k-points, 1,800-point k-mesh for the density of states): 23 s on 4 vCPUs (Intel Xeon).", "r²SCAN+SOC single point with density of states (8 atoms, 225 k-points, 1,800-point k-mesh for the density of states): 11 s on 16 vCPUs (AMD EPYC).", "Together these used 33 vCPU-minutes."]}}